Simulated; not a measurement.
{"formula": "LaWN3", "space_group": "Amm2", "property": "orbital make-up of the electronic states", "method": {"name": "r²SCAN, with Löwdin's projections of the states", "program": "our DFT code", "known_error": "In our tests on 61 crystals, our DFT code and VASP agreed within 0.05 eV on a centre and 1 point on a share nine times in ten, but another choice of orbitals often changes a share by 10 to 60% of itself, and typically moves a centre by 0.1 eV, or by 0.3 for an early metal's d and 0.7 for a metal's p."}, "notes": ["Our DFT code projects the states on free atoms' orbitals, made orthogonal by Löwdin's method, and our own script averages over energy, so counts and shares are approximate.", "A shell's centre is the mean energy of the middle 80% of its filled states, over all its element's atoms, and its marks are the means around their 10% and 90% points. Its count includes its share of the bonds, so a formally empty shell has one too.", "What a shell has below the lowest energy that is counted, as in the 2s bands of N, O and F, is left out, so its count can be short.", "Energies are from the Fermi level, and states are counted down to −12 eV. A shell may have gaps between its marks, so its centre is a mean and needn't be a level. Weight in a distant band can pull a mark far out, and the centre too.", "Densities of states are of both spins, and are converged to about 5%, except beside narrow peaks and in dips. Those at the Fermi level are averaged over about 0.1 eV, so beside a steep edge they take in its tail.", "The rest of the states lies in shells that aren't named, such as most elements' outer s, or in no orbital, as between the atoms. Most metals' empty p shells aren't projected on, so their neighbours' counts and shares take in part of that weight.", "The d shell of La is wide enough to take in part of the neighbours' states, so its weight in the filled states and at the Fermi level can be too high.", "The f shell of La is empty in the free atom, so its count is mixed in from other states, and its weight in the filled states and at the Fermi level depends much on the projection.", "These states are calculated without spin–orbit coupling, which would split W 5d."], "caution": "The crystal's structure or ground state is in some doubt; see the notes after the results.", "structure": {"cell": {"a": 3.941, "b": 7.826, "c": 8.579}, "sites": [["La", "2a", 0, 0, 0], ["La", "2a", 0, 0, 0.4813], ["W", "4e", 0.5, 0.2434, 0.7283], ["N", "2b", 0.5, 0, 0.215], ["N", "2b", 0.5, 0, 0.6547], ["N", "4d", 0, 0.2458, 0.685], ["N", "4e", 0.5, 0.2177, 0.9365]], "relaxed_in": "r²SCAN", "starting_structure": "a calculated one from the Materials Project"}, "values": {"filled_shells": {"La 5d": {"electrons_per_atom": 1.2, "centre_eV": -3.36, "lower_mark_eV": -5.4, "upper_mark_eV": -1.1}, "La 4f": {"electrons_per_atom": 0.2, "centre_eV": -2.05, "lower_mark_eV": -4.5, "upper_mark_eV": -0.6}, "W 5d": {"electrons_per_atom": 3.4, "centre_eV": -4.54, "lower_mark_eV": -5.8, "upper_mark_eV": -2.4}, "N 2p": {"electrons_per_atom": 4.0, "centre_eV": -3.04, "lower_mark_eV": -5.5, "upper_mark_eV": -0.9}}, "states_at_the_fermi_level_per_eV_per_atom": 0.065, "mean_states_per_eV_per_atom_in_ranges_from_the_fermi_level": {"−1.5 to 0 eV": 0.48, "−0.3 to 0 eV": 0.11, "0 to 0.3 eV": 0.026, "0 to 1.5 eV": 0.043}, "shares_at_the_fermi_level_percent": {"N 2p": 73, "W 5d": 14, "La 5d": 7, "La 4f": 5, "the rest": 1}, "states_at_the_fermi_level_per_eV_per_atom_of_its_element": {"La 5d": 0.021, "La 4f": 0.017, "W 5d": 0.047, "N 2p": 0.079}}, "ground_state": {"method": "r²SCAN", "program": "our DFT code", "energy_above_hull_meV_per_atom": 15, "magnetic_order": "none"}, "notes_on_the_results": {"notes": ["Within 1.5 eV of the Fermi level the density of states, per eV and atom and averaged over about 0.1 eV, is highest (0.78) at the lower end of that range. Within 1.5 eV of the Fermi level it is lowest (0.022) at +0.20 eV.", "The remaining notes are on the crystal's structure and ground state.", "The crystal lies 15 meV per atom above another structure of this formula, one from the Materials Project in space group R3c.", "The ground state's bands, in r²SCAN, touch or overlap only slightly, and that functional can close a real gap."]}, "run_times": {"this_property": ["Our DFT code, r²SCAN single point with density of states (10 atoms, 324 k-points, 2,448-point k-mesh for the density of states): 29 s on 16 vCPUs (AMD EPYC)."]}}